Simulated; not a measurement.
{"formula": "TiRuRhIr", "space_group": "Pmmm", "property": "band gap", "method": {"name": "HSE06, without phonons or spin–orbit coupling", "program": "dft", "known_error": "In our tests HSE06 closed several narrow gaps, of up to 0.3 eV, and an optical one of 0.75 eV. A zero can also be false where the real crystal has a lower symmetry."}, "structure": {"cell": {"a": 3.811, "b": 3.831, "c": 3.856}, "sites": [["Ti", "1a", 0, 0, 0], ["Ru", "1g", 0, 0.5, 0.5], ["Rh", "1f", 0.5, 0.5, 0], ["Ir", "1d", 0.5, 0, 0.5]], "relaxed_in": "r²SCAN", "starting_structure": "a calculated one from the Alexandria database"}, "values": {"band_gap_eV": 0.0, "band_gap_with_spin_orbit_eV": null}, "ground_state": {"method": "r²SCAN", "program": "dft", "energy_above_hull_meV_per_atom": 65, "band_gap_eV": 0.0, "band_gap_with_spin_orbit_eV": 0.0, "magnetic_order": "none"}, "notes_on_the_results": {"notes": ["HSE06 with spin–orbit coupling wasn't run, since so plain a metal would have no gap with it either."]}, "run_times": {"this_property": ["HSE06 single point with band energies (4 atoms, 250 k-points, bands at 10 k-points): 11 s on 16 vCPUs (AMD EPYC)."]}}